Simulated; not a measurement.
{"formula": "MgTi2W", "space_group": "P4/mmm", "property": "plasma frequency and Fermi velocity", "method": {"name": "r²SCAN", "program": "The DFT code and BoltzTraP2 26.3.1", "known_error": "In our tests on 28 metals, its plasma frequencies missed the measured ones by 13% in the median and were mostly too high, most of all in the magnets Fe and FeSn, at 1.7 and 2.6 times the measured."}, "notes": ["BoltzTraP2 interpolated the bands from 256 irreducible k-points. The sums over the Fermi surface are at 300 K, without spin–orbit coupling. The plasma frequency is Drude's, unscreened. All electrons are taken to have one mean free path λ, which isn't calculated. Correlations that make electrons heavier are left out."], "structure": {"cell": {"a": 3.245, "c": 6.746}, "sites": [["Mg", "1a", 0, 0, 0], ["Ti", "2h", 0.5, 0.5, 0.2881], ["W", "1b", 0, 0, 0.5]], "relaxed_in": "r²SCAN", "starting_structure": "a calculated one from the Alexandria database"}, "values": {"plasma_frequency_eV": 3.46, "rms_fermi_velocity_1e5_m_per_s": 3.12, "resistivity_times_mean_free_path_1e-16_ohm_m2": 13.6, "lowest_plasma_frequency_eV": 2.81, "highest_plasma_frequency_eV": 3.74, "resistivity_times_mean_free_path_along_best_axis_1e-16_ohm_m2": 11.7, "resistivity_times_mean_free_path_along_worst_axis_1e-16_ohm_m2": 20.0}, "ground_state": {"method": "r²SCAN", "program": "dft", "energy_above_hull_meV_per_atom": 84, "magnetic_order": "none"}, "notes_on_the_results": {"notes": ["The plasma frequency is 3.74 eV in the ab plane and 2.81 along c, with a root mean square of 3.46. On their own k-mesh, these sums have 0.84 states per eV and atom at the Fermi level.", "The resistivity times λ is 11.7 × 10⁻¹⁶ Ω m² in the ab plane and 20.0 along c, with a harmonic mean of 13.6."]}, "run_times": {"this_property": ["r²SCAN single point with band energies, 3 runs (4 atoms, 576 k-points): from 7 s (bands at 108 k-points) to 14 s (bands at 320 k-points) on 4 vCPUs (AMD EPYC), summing to 32 s.", "BoltzTraP2, band interpolation and Boltzmann transport, 2 runs (4 atoms, 5 bands): 3 s (108 irreducible k-points) and 4 s (256 irreducible k-points) on 4 vCPUs (AMD EPYC).", "Together these used 2.6 vCPU-minutes."]}}